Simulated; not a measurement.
{"formula": "AgTeF6", "space_group": "P-31c", "property": "band gap", "method": {"name": "HSE06, without phonons or spin–orbit coupling, but for the values that name the coupling", "program": "dft", "known_error": "In our tests HSE06 closed several narrow gaps, of up to 0.3 eV, and an optical one of 0.75 eV. A zero can also be false where the real crystal has a lower symmetry."}, "notes": ["The calculation keeps the crystal's symmetry, so it could miss a gap that needs orbitals or charges to order, or atoms to pair."], "caution": "The crystal's structure or ground state is in some doubt; see the notes after the results.", "structure": {"cell": {"a": 5.625, "c": 10.541}, "sites": [["Ag", "2c", "1/3", "2/3", 0.25], ["Te", "2b", 0, 0, 0], ["F", "12i", 0.0603, 0.3114, 0.1099]], "relaxed_in": "r²SCAN", "starting_structure": "a calculated one from the Alexandria database"}, "values": {"band_gap_eV": 0.0, "band_gap_with_spin_orbit_eV": 0.0}, "ground_state": {"method": "r²SCAN", "program": "dft", "energy_above_hull_meV_per_atom": 102, "band_gap_eV": 0.0, "band_gap_with_spin_orbit_eV": 0.0, "magnetic_order": "none"}, "notes_on_the_results": {"notes": ["When HSE06 is made self-consistent with spin–orbit coupling, there is still no gap.", "The remaining notes are on the crystal's structure and ground state.", "In our runs, under 1% of the halogen-rich crystals that began from a measured structure were metals without moments. So the real crystal may distort, split its valences or take moments, and have a gap, though HSE06 seldom opened one in such a metal's own structure."]}, "run_times": {"this_property": ["HSE06 single point with band energies (16 atoms, 75 k-points, bands at 7 k-points): 2.0 min on 16 vCPUs (AMD EPYC).", "HSE06 single point (16 atoms, 75 k-points): 45 s on 16 vCPUs (AMD EPYC).", "r²SCAN+SOC single point with band energies (16 atoms, 144 k-points, with a search for the band edges over many further k-points): 19 s on 16 vCPUs (AMD EPYC).", "HSE06+SOC single point with band energies (16 atoms, 75 k-points, bands at 2 k-points): 7.4 min on 32 vCPUs (AMD EPYC).", "Together these used 4.8 vCPU-hours."]}}